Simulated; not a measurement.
{"material": "amorphous Bi₄₄Ba₄₀Pb₁₆ oxide", "family": "optical oxide films and glasses", "design": {"base": "Bi", "second": "Ba", "second_percent": 40, "third": "Pb", "third_percent": 16, "fourth": null, "fourth_percent": 0}, "nominal_atomic_percent": {"Ba": 18.02, "Bi": 19.82, "O": 54.95, "Pb": 7.21}, "method": "One cell of this glass, which learned potentials quenched from the melt and DFT then relaxed. One cell's values scatter about the glass's. Springs kept the hot anions from pairing. So fast a quench leaves more disorder than a real glass has, and the composition may really crystallise or unmix. VASP then calculated the cells in r²SCAN+rVV10 at one k-point, without spin. A cell counts as relaxed if no force is over 0.15 eV/Å. A learned potential proposes how the ions follow a strain or a field, and directions in which it slides are pinned. That can leave one cell's modulus a fifth too high. The moduli are Voigt's averages, an upper bound. Neighbours are counted within 1.32 times the cation's usual distance to its three nearest anions, and their means are over the cations. The mean bond length averages each kind of bond's median. The formation energy is from the elements' crystals and molecules, whose runs had their own cutoff and k-meshes, with no correction. The electrons' responses are plain r²SCAN's. The spectrum is of independent electrons on a finer mesh, with the empty bands raised by HSE06's shift. Tauc's line is fitted where α is 30,000 to 200,000 per cm, and no gap is given where it ends well below the cells' lowest transitions. The index is at 633 nm, from ε∞ in a finite field, with that spectrum's dispersion.", "check_against_measurements": {"summary": "Against measurements on dense films and bulk glasses of oxides and oxynitrides, this method's mean error, and its root-mean-square error in a change, were: density 1% low and 5% (45 cases); Young's modulus 18% low and 21% (29 cases); index 1% high and 3% (34 cases); dielectric constant κ 3% low and 37% (76 cases); Tauc gap 13% low and 23% (31 cases, and 1 with no value). Over amorphous materials of all sorts, they were 1% high and 2% for 50 bond lengths, and 1% high and 13% for 53 coordination numbers. No formation energy or thermal conductivity was compared.", "properties": {"density": {"bar": "met", "least_change_taken_as_resolved": "12%"}, "Young's modulus": {"bar": "missed, with an error in a change of 21% (23% among films), against a bar of 11% and 64% for predicting no change", "least_change_taken_as_resolved": "26%"}, "refractive index": {"bar": "missed, with an error in a change of 4.1% among films, against a bar of 3.5% and 19% for predicting no change", "least_change_taken_as_resolved": "7%"}, "dielectric constant κ": {"bar": "missed, with an error in a change of 37% (45% among films), against a bar of 15% and 90% for predicting no change", "least_change_taken_as_resolved": "57%"}, "Tauc gap": {"bar": "missed, with an error in a change of 23%, against a bar of 9% and 39% for predicting no change", "least_change_taken_as_resolved": "26%"}, "mean bond length": {"bar": "missed, with an error in a change of 2.7% among films, against a bar of 2% and 22% for predicting no change", "least_change_taken_as_resolved": "4%"}, "mean coordination number": {"bar": "missed, with an error in a change of 13% (15% among films), against a bar of 10% and 69% for predicting no change", "least_change_taken_as_resolved": "17%"}}}, "atoms_in_the_cell": {"Ba": 18, "Bi": 20, "O": 55, "Pb": 7}, "density_g_per_cm3": 6.967, "youngs_modulus_gpa": 31.352, "mean_coordination": 4.6, "mean_bond_length_angstrom": 2.443, "formation_energy_ev_per_atom": -1.877, "bulk_modulus_gpa": 27.969, "shear_modulus_gpa": 11.938, "failures": [], "structure_from_the_learned_potential": {"cubic_cell_side_angstrom": 13.114, "positions_angstrom": {"Ba": [[2.575, 0.901, 4.693], [12.142, 4.4, 6.687], [0.498, 10.341, 8.385], [0.426, 12.675, 11.819], [2.028, 7.058, 8.294], [0.027, 7.544, 4.153], [5.713, 11.583, 3.063], [7.19, 0.729, 0.123], [3.532, 8.852, 4.949], [8.336, 3.777, 9.335], [7.548, 9.724, 13.051], [3.684, 3.453, 8.558], [9.831, 9.147, 2.727], [1.417, 4.821, 1.875], [12.731, 8.508, 0.198], [6.875, 5.662, 0.244], [10.1, 5.396, 2.995], [5.199, 8.446, 8.853]], "Bi": [[4.007, 11.603, 7.166], [3.233, 6.313, 11.764], [6.107, 3.232, 2.919], [9.511, 0.354, 10.622], [4.224, 10.801, 12.188], [6.719, 7.728, 3.524], [9.978, 7.669, 6.13], [12.389, 2.153, 3.326], [6.065, 5.86, 6.694], [3.577, 2.068, 0.726], [7.144, 11.266, 9.478], [3.307, 8.164, 1.487], [8.687, 0.517, 3.644], [1.744, 11.376, 2.272], [6.781, 1.237, 7.165], [8.507, 7.232, 9.889], [10.509, 9.928, 10.917], [12.005, 6.427, 9.958], [12.232, 11.347, 4.734], [2.437, 5.012, 5.516]], "O": [[1.624, 6.776, 12.984], [5.663, 11.641, 0.299], [3.079, 12.504, 11.995], [7.45, 12.45, 4.911], [0.695, 4.625, 4.497], [5.999, 10.801, 7.346], [6.159, 2.944, 8.143], [1.955, 1.968, 10.197], [5.171, 11.164, 10.286], [4.376, 5.908, 7.888], [6.647, 1.221, 2.726], [4.942, 8.998, 2.579], [10.494, 12.659, 4.826], [5.719, 7.775, 6.032], [2.948, 2.523, 2.617], [10.936, 7.839, 11.172], [2.714, 1.456, 7.128], [12.016, 3.804, 2.109], [12.607, 7.73, 8.494], [8.709, 1.961, 6.96], [2.011, 7.009, 5.806], [10.215, 10.004, 12.977], [2.798, 6.79, 2.904], [7.199, 8.694, 10.707], [0.601, 12.627, 3.554], [11.166, 2.58, 4.992], [7.98, 5.687, 11.111], [11.077, 9.176, 5.159], [5.434, 3.146, 0.901], [7.229, 6.462, 8.336], [7.263, 9.721, 3.966], [0.018, 1.998, 12.765], [4.571, 6.971, 0.175], [2.641, 3.653, 12.907], [3.895, 11.707, 5.073], [10.588, 5.368, 8.911], [1.563, 4.603, 7.406], [10.918, 1.258, 2.056], [7.781, 4.197, 2.268], [8.602, 12.291, 1.988], [7.797, 7.774, 1.652], [11.565, 7.446, 2.144], [12.437, 10.548, 10.787], [8.527, 1.979, 11.291], [12.953, 11.987, 6.538], [8.765, 7.318, 4.435], [1.378, 9.66, 3.323], [8.111, 12.04, 11.359], [7.334, 0.191, 8.944], [3.253, 7.957, 10.526], [1.745, 12.432, 9.26], [0.417, 11.043, 0.759], [10.643, 0.216, 12.436], [3.057, 9.751, 7.459], [11.172, 6.197, 5.355]], "Pb": [[7.851, 10.564, 5.932], [10.824, 12.16, 1.208], [11.077, 2.605, 0.205], [3.575, 0.311, 10.034], [0.948, 3.445, 11.46], [0.9, 1.097, 8.223], [10.704, 0.996, 6.541]]}}, "structure_relaxed_by_dft": {"cubic_cell_side_angstrom": 12.888, "positions_angstrom": {"Ba": [[2.805, 0.971, 4.517], [11.973, 4.317, 6.777], [0.441, 10.102, 8.293], [0.355, 12.58, 11.591], [2.006, 6.947, 8.171], [0.092, 7.36, 4.025], [5.648, 11.356, 2.989], [6.958, 0.675, 0.174], [3.477, 8.641, 4.846], [8.105, 3.725, 9.179], [7.331, 9.375, 12.867], [3.634, 3.384, 8.588], [9.706, 8.966, 2.677], [1.374, 4.718, 1.719], [12.582, 8.504, 0.182], [6.867, 5.412, 0.248], [9.828, 5.233, 3.104], [5.189, 8.256, 8.529]], "Bi": [[3.896, 11.374, 7.044], [3.298, 6.247, 11.479], [5.749, 3.218, 2.856], [9.339, 0.488, 10.471], [4.104, 10.444, 11.843], [6.647, 7.515, 3.543], [9.961, 7.575, 6.175], [12.285, 2.225, 3.466], [5.974, 5.55, 6.486], [3.442, 2.053, 0.455], [7.087, 11.077, 9.279], [3.258, 8.027, 1.44], [8.412, 0.709, 3.675], [1.759, 11.294, 2.207], [6.478, 1.173, 6.901], [8.456, 7.156, 9.576], [10.262, 9.892, 10.813], [11.769, 6.335, 9.956], [11.977, 11.253, 4.715], [2.447, 4.74, 5.49]], "O": [[1.658, 6.688, 12.692], [5.53, 11.289, 0.245], [2.939, 12.171, 11.778], [7.244, 12.306, 4.936], [0.711, 4.21, 4.467], [5.905, 10.535, 7.166], [6.018, 3.031, 7.804], [1.779, 1.808, 10.06], [5.063, 11.007, 9.973], [4.304, 5.737, 7.729], [6.179, 1.18, 2.914], [4.928, 8.774, 2.548], [10.208, 12.519, 4.834], [5.631, 7.537, 5.841], [2.91, 2.557, 2.38], [10.497, 7.74, 10.97], [2.785, 1.435, 6.965], [11.826, 3.84, 2.199], [12.335, 7.493, 8.34], [8.269, 1.948, 6.185], [1.962, 6.737, 5.705], [9.992, 9.836, 12.868], [2.746, 6.615, 2.84], [7.172, 8.76, 10.345], [0.734, 12.469, 3.647], [10.949, 2.622, 5.058], [7.788, 5.706, 10.858], [11.084, 9.073, 5.161], [5.352, 3.013, 0.735], [7.216, 6.165, 8.045], [7.216, 9.537, 3.889], [0.166, 2.147, 12.754], [4.626, 6.836, 0.136], [2.688, 3.756, 12.39], [3.778, 11.439, 4.934], [10.362, 5.226, 8.909], [1.577, 4.425, 7.411], [10.761, 1.319, 2.138], [7.613, 3.938, 2.339], [8.313, 12.212, 2.005], [7.807, 7.457, 1.662], [11.425, 7.288, 2.074], [12.289, 10.256, 10.735], [8.27, 2.049, 11.227], [12.641, 11.851, 6.568], [8.678, 7.207, 4.521], [1.48, 9.404, 3.012], [7.999, 11.872, 11.176], [7.383, 0.307, 8.642], [3.291, 8.003, 10.337], [1.805, 12.148, 8.978], [0.276, 11.063, 0.808], [10.54, 0.243, 12.246], [2.941, 9.49, 7.316], [11.096, 6.073, 5.344]], "Pb": [[7.807, 10.415, 5.84], [10.589, 12.037, 1.316], [10.922, 2.665, 0.353], [3.538, 0.281, 9.895], [0.848, 3.429, 11.155], [0.888, 1.005, 7.921], [10.28, 1.072, 6.535]]}}, "run_times": ["melt and quench on the learned potential PET-MAD-S 1.6 (with VASP's single points, to correct its pressure), 6 runs (100 to 102 atoms): 8,184 to 12,445 s each on 4 vCPUs (AMD EPYC).", "r²SCAN+rVV10 relaxation in VASP, 6 runs (100 to 102 atoms): 1,350 to 7,626 s each on 16 vCPUs (AMD EPYC, Intel Xeon).", "r²SCAN response to a field in VASP, 4 runs (100 to 102 atoms): 1,924 to 3,330 s each on 16 vCPUs (AMD EPYC, Intel Xeon).", "r²SCAN+rVV10 force constants in VASP, 4 runs (100 to 102 atoms): 1,014 to 1,714 s each on 16 vCPUs (AMD EPYC).", "r²SCAN+rVV10 elastic constants in VASP, 6 runs (100 to 102 atoms): 898 to 2,382 s each on 16 vCPUs (AMD EPYC, Intel Xeon).", "HSE06 levels in VASP, 4 runs (100 to 102 atoms): 601 to 760 s each on 16 vCPUs (AMD EPYC, Intel Xeon).", "r²SCAN optical spectrum in VASP, 4 runs (100 to 102 atoms): 762 to 1,230 s each on 16 vCPUs (AMD EPYC, Intel Xeon)."]}